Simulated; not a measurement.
{"formula": "TiCoB", "space_group": "P-62m", "property": "relaxed structure and formation energy", "method": {"name": "r²SCAN", "program": "dft", "known_error": "On alloys and other crystals with few anions or none in our tests, it missed measured formation enthalpies by 0.05 eV per atom and volumes by 1.5% on average. Its competing phases and elements may have used any of our builds. Put on one zero, their energies agreed within 0.13 meV per atom in nine of ten, but about one magnetic run in fifty ended in another state."}, "notes": ["A learned potential took the relaxation's first steps, and DFT finished it. No distortion of lower symmetry was looked for, except any that an order of spins or orbitals brings, so the crystal may be unstable against one.", "The hull is built from a list of measured and predicted phases of these elements, in the same method. Most of those were relaxed by a learned potential and then loosely by DFT, which in a few left the potential's cell as it was.", "In our tests the cohesive energies of 22 transition metals missed by 0.4 eV per atom on average, and a compound carries its elements' errors in proportion.", "The states at the Fermi level are averaged over about 0.1 eV.", "A label such as B1 counts that element's sites, in the structure's order.", "The formation energy is relative to ω-Ti (lower in r²SCAN than its usual form), ferromagnetic fcc Co (lower in r²SCAN than its usual form) and α-rhombohedral B.", "Our list of phases has no other structure of this formula, so none was compared.", "r²SCAN puts the magnetic metals Cr, Fe and Co too low in energy beside many of their compounds, so one that has been made can seem unstable, most of all where that element is among its competing phases. In our tests, the formation energies of CoSb, Co₂P, Zr₂Co, HfCo₂, FeGe, FeSi and Cr₃Si lay about 0.1 to 0.2 eV per atom above measured ones, but those of Pt's alloys with Cr or Fe (CrPt₃, FePt, FePt₃ and Fe₃Pt) lay about as far below."], "values": {"formation_energy_eV_per_atom": -0.677, "energy_above_hull_meV_per_atom": 17, "cohesive_energy_eV_per_atom": 5.88, "band_gap_eV": 0.0, "states_at_fermi_level_per_eV_per_atom": 0.27, "unenhanced_sommerfeld_coefficient_mJ_per_K2_per_mol_of_atoms": 0.65, "density_g_per_cm3": 6.44, "volume_Å3_per_atom": 10.11, "magnetic_order": "none", "list_of_orders": [{"order": "spins opposed in all of the Co–Co pairs at 2.41 Å (0.2 μB on only 2/3 of the Co)", "energy_meV_per_magnetic_atom": -1.6}, {"order": "parallel spins on Co (0.2 μB on only 1/3 of the Co)", "energy_meV_per_magnetic_atom": -1.4}, {"order": "parallel spins", "energy_meV_per_magnetic_atom": -1.0}, {"order": "no moments", "energy_meV_per_magnetic_atom": 0}], "dimensions_of_bonding": 3, "is_polar": false, "nearest_neighbours_Å": {"Co–B": 2.1, "Ti–B": 2.34}, "neighbours": {"Ti": "5 B (4 at 2.34 and 1 at 2.40 Å), 6 Co (2 at 2.53 and 4 at 2.62 Å) and 4 Ti at 3.01 Å", "Co": "4 B (2 at 2.10 and 2 at 2.24 Å), 2 Co at 2.41 Å and 6 Ti (2 at 2.53 and 4 at 2.62 Å) [CoB₄ tetrahedron, angles 96 to 116°]", "B1": "6 Co at 2.10 Å and 3 Ti at 2.40 Å [BCo₆Ti₃ tricapped trigonal prism]", "B2": "3 Co at 2.24 Å and 6 Ti at 2.34 Å"}, "lowest_mixture_of_other_formulas": [{"formula": "TiB2", "space_group": "P6/mmm", "share_of_atoms": 0.5, "formation_energy_eV_per_atom": -1.115, "structure_is_from": "the Materials Project"}, {"formula": "TiCo", "space_group": "Pm-3m", "share_of_atoms": 0.333, "formation_energy_eV_per_atom": -0.408, "structure_is_from": "the Materials Project"}, {"formula": "Co", "share_of_atoms": 0.167}], "energy_above_that_mixture_meV_per_atom": 17}, "structure": {"cell": {"a": 5.777, "c": 3.148}, "sites": [["Ti", "3f", 0.4162, 0, 0], ["Co", "3g", 0.7588, 0, 0.5], ["B", "1a", 0, 0, 0], ["B", "2d", "1/3", "2/3", 0.5]], "relaxed_in": "r²SCAN", "before_relaxation": {"source": "a calculated one from the Open Quantum Materials Database", "space_group": "P-62m", "cell": {"a": 5.804, "c": 3.159}, "sites": [["Ti", "3f", 0.4164, 0, 0], ["Co", "3g", 0.7575, 0, 0.5], ["B", "1a", 0, 0, 0], ["B", "2d", "1/3", "2/3", 0.5]]}}, "notes_on_the_results": {"notes": ["The relaxed crystal is itself among the listed phases, one from OQMD.", "This is the lowest state found from seven collinear starts. The list's distances and energies, per magnetic atom, are from rougher runs with fewer k-points, on the structure relaxed from parallel spins. With the two compared states relaxed and with the full k-points, none of them keeps its moments. The atoms that count as magnetic here are 2/3 of the Co.", "Its electrons could fill whole bands, but these overlap the next by at least 1.17 eV."]}, "run_times": {"relaxation_and_ground_state": ["The learned potential PET-OMat, first guess at the structure, which DFT may not use (9 atoms): 9 s on 4 vCPUs (AMD EPYC).", "r²SCAN single point, 14 runs: from 7 s (9 atoms, 396 k-points, light settings) to 47 s (9 atoms, 1,600 k-points, spin-polarised) on 4 vCPUs (AMD EPYC), summing to 5.8 min.", "r²SCAN single point, 7 runs (spin-polarised): from 14 s (18 atoms, 6×6×6 k-mesh, light settings) to 75 s (18 atoms, 800 k-points) on 16 vCPUs (AMD EPYC), summing to 4.5 min.", "r²SCAN relaxation, 2 runs (9 atoms, 588 k-points, spin-polarised, 6 steps): 14 to 20 s each on 16 vCPUs (AMD EPYC).", "r²SCAN single point with band energies (9 atoms, 637 k-points, bands at 223 k-points): 24 s on 4 vCPUs (AMD EPYC).", "Together these used 1.8 vCPU-hours."]}}